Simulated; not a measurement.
{"formula": "RbCaInCl4", "space_group": "I4mm", "property": "Bader charges", "method": {"name": "r²SCAN+rVV10, with Bader's analysis of the density", "program": "our DFT code", "known_error": "In our tests on over 100 crystals, our DFT code's and VASP's mean charges of an element differed by 0.01 e in the median, and by about 0.3 e at most, in perchlorates, where our DFT code's match a calculation with all the electrons."}, "notes": ["A Bader charge is not an oxidation state: in a salt it's usually smaller, and in an alloy it also counts how the atoms share the space.", "Our own script averages the atoms' charges, and gives any maximum of the density on a bond between two like atoms of a non-metal or metalloid to those atoms.", "The remaining notes are on the crystal's structure and ground state.", "The gap of a halide in r²SCAN+rVV10 is typically 25 to 35% too narrow, by our tests."], "structure": {"cell": {"a": 5.272, "c": 16.075}, "sites": [["Rb", "2a", 0, 0, 0], ["Ca", "2a", 0, 0, 0.3604], ["In", "2a", 0, 0, 0.71], ["Cl", "2a", 0, 0, 0.1946], ["Cl", "2a", 0, 0, 0.535], ["Cl", "4b", 0, 0.5, 0.3687]], "relaxed_in": "r²SCAN+rVV10", "starting_structure": "a calculated one from the Alexandria database"}, "values": {"mean_charges_e": {"Rb": 0.88, "Ca": 1.58, "In": 0.81, "Cl": -0.82}, "mean_basin_volumes_Å3": {"Rb": 28.9, "Ca": 12.4, "In": 35.6, "Cl": 35.1}}, "ground_state": {"method": "r²SCAN+rVV10", "program": "our DFT code", "energy_above_hull_meV_per_atom": 71, "magnetic_order": "none"}, "notes_on_the_results": {"notes": ["The basins leave out 3% of the cell, where the density is under 0.001 electrons per bohr³."]}, "run_times": {"this_property": ["Our DFT code, r²SCAN+rVV10 single point with Bader charges (7 atoms, 200 k-points): 33 s on 4 vCPUs (Intel Xeon)."]}}